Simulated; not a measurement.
{"material": "CoAl(110) on Ti-ended TiB₂(0001) (aluminium diboride structure)", "family": "metal films on borides", "design": {"metal": "CoAl(110)", "substrate": "TiB2(0001):Ti"}, "interface": "CoAl(110) on Ti-ended TiB₂(0001) (aluminium diboride structure)", "metal_structure": "caesium chloride", "model": "A clean film on a clean face, at 0 K. It is strained to a common cell with at least six of its atoms to a layer, and never to a smaller one or a multiple of that, even where the two lattices match, so it usually meets the face at many different sites. The work of adhesion is the work to part them, or twice the metal's surface energy if that is less. The contact angle follows from it by the Young–Dupré equation.", "method": "r²SCAN+rVV10 with PAW at 450 eV, in the DFT code. The learned potential PET-MAD searched for the face's reconstruction and the film's placing, and DFT relaxed the lowest that it found, with the ceramic's lower half held and the film's outer layers rigid. There is no dipole correction. Each material's crystal and surface energy, and an insulator's band edges, were calculated once beforehand, and aren't among this design's timed runs.", "check_against_measurements": {"summary": "The work of adhesion was compared with published wetting, mostly read at second hand (Samsonov 1973, Passerone 2006 and 2007, and others). Nearly all is of liquid drops, whose works were divided by 0.78, the median ratio of the liquids' measured tensions to the calculated surface energies. On 18 pairs, changes were 1.21 J/m² off, against 1.36 for predicting none. All 18 were calculated to wet fully, though 13 were measured at over 90°, perhaps on oxidised faces. Each value is then twice the metal's surface energy, whatever the substrate. With one disputed pair, Cu on TiB₂, the method is no better than predicting no change. The height is unchecked. Those pairs are all on TiB₂, ZrB₂ and HfB₂, so the other borides are unchecked, as are films of Sb, Bi and compounds.", "properties": {"work of adhesion": {"bar": "missed, with an error in a change of 1.21 J/m² where at most 0.45 was allowed, and 55% of signs right where 80% were needed", "least_change_taken_as_resolved": "1.3 J/m²"}}}, "warnings": ["The film is perfectly ordered, and none of its elements is let gather at a face. Its contact angle is only formal."], "work_of_adhesion_J_per_m2": 4.92, "work_to_part_J_per_m2": 4.92, "work_to_part_before_sides_relax_J_per_m2": 5.33, "work_to_part_by_PET_MAD_J_per_m2": 4.54, "given_back_as_sides_relax_J_per_m2": {"film": 0.38, "ceramic": 0.04}, "contact_angle_degrees": 33, "metal_surface_energy_J_per_m2": 2.67, "ceramic_surface_energy_mean_of_both_faces_J_per_m2": 4.68, "first_layer_above_highest_ceramic_atom_angstrom": 2.22, "first_layer_to_nearest_ceramic_atom": {"Al–Ti": {"least_angstrom": 2.6, "mean_angstrom": 2.65, "film_atoms": 8, "film_atoms_near_the_least": 8, "near_means_within_angstrom": 0.35}, "Al–B": {"least_angstrom": 3.83, "mean_angstrom": 3.97, "film_atoms": 8, "film_atoms_near_the_least": 8, "near_means_within_angstrom": 0.35}, "Co–Ti": {"least_angstrom": 2.33, "mean_angstrom": 2.48, "film_atoms": 8, "film_atoms_near_the_least": 8, "near_means_within_angstrom": 0.35}, "Co–B": {"least_angstrom": 3.76, "mean_angstrom": 3.87, "film_atoms": 8, "film_atoms_near_the_least": 8, "near_means_within_angstrom": 0.35}}, "in_the_top_angstrom_of_a_cell_of_the_bare_face": "1 Ti", "area_angstrom2": 87.0, "film_principal_strains": [0.0164, -0.0468], "angle_as_laid_between_film_shortest_in_plane_bond_and_face_shortest_repeat_degrees": 7.6, "k_mesh": [3, 3, 1], "crystals": ["CoAl is indexed in Pm-3m, with a = 2.818 Å, as DFT relaxed it. It started from the Materials Project's entry mp-284, which PET-MAD relaxed first."], "structure_relaxed_by_PET_MAD": {"cell_angstrom": [[6.045, 5.235, 0.0], [-7.556, 7.853, 0.0], [0.0, 0.0, 27.281]], "elements": ["Ti", "Ti", "Ti", "Ti", "Ti", "Ti", "Ti", "Ti", "Ti", "Ti", "Ti", "B", "B", "B", "B", "B", "B", "B", "B", "B", "B", "B", "B", "B", "B", "B", "B", "B", "B", "B", "B", "B", "B", "Ti", "Ti", "Ti", "Ti", "Ti", "Ti", "Ti", "Ti", "Ti", "Ti", "Ti", "B", "B", "B", "B", "B", "B", "B", "B", "B", "B", "B", "B", "B", "B", "B", "B", "B", "B", "B", "B", "B", "B", "Ti", "Ti", "Ti", "Ti", "Ti", "Ti", "Ti", "Ti", "Ti", "Ti", "Ti", "B", "B", "B", "B", "B", "B", "B", "B", "B", "B", "B", "B", "B", "B", "B", "B", "B", "B", "B", "B", "B", "B", "Al", "Al", "Al", "Al", "Al", "Al", "Al", "Al", "Co", "Co", "Co", "Co", "Co", "Co", "Co", "Co", "Al", "Al", "Al", "Al", "Al", "Al", "Al", "Al", "Co", "Co", "Co", "Co", "Co", "Co", "Co", "Co", "Al", "Al", "Al", "Al", "Al", "Al", "Al", "Al", "Co", "Co", "Co", "Co", "Co", "Co", "Co", "Co", "Al", "Al", "Al", "Al", "Al", "Al", "Al", "Al", "Co", "Co", "Co", "Co", "Co", "Co", "Co", "Co"], "positions_angstrom": [[-4.557, 7.899, 13.523], [-2.958, 10.51, 13.455], [-3.026, 5.204, 13.53], [-1.424, 7.86, 13.434], [-0.076, 10.47, 13.436], [-1.521, 2.634, 13.443], [0.079, 5.157, 13.418], [1.465, 7.822, 13.464], [-7.622, 7.921, 13.401], [1.522, 2.593, 13.437], [3.036, 5.232, 13.482], [-4.54, 6.117, 11.924], [-3.014, 8.726, 11.906], [-3.037, 3.49, 11.881], [-1.509, 6.093, 11.908], [0.003, 8.724, 11.866], [4.52, 6.119, 11.851], [0.003, 3.485, 11.855], [1.521, 6.094, 11.864], [-1.513, 11.36, 11.867], [-6.043, 8.736, 11.872], [3.037, 3.488, 11.872], [-3.019, 6.978, 11.931], [-1.51, 9.6, 11.864], [-1.515, 4.356, 11.885], [0.006, 6.963, 11.877], [1.504, 9.6, 11.902], [-0.005, 1.752, 11.854], [1.528, 4.35, 11.856], [3.012, 6.982, 11.873], [-6.048, 6.998, 11.897], [-4.518, 9.6, 11.878], [4.528, 4.375, 11.857], [-4.528, 7.851, 10.277], [-3.019, 10.469, 10.261], [-3.026, 5.24, 10.279], [-1.513, 7.847, 10.273], [0.004, 10.476, 10.27], [-1.517, 2.623, 10.256], [-0.002, 5.233, 10.262], [1.509, 7.855, 10.264], [0.002, 0.005, 10.257], [1.517, 2.616, 10.256], [3.023, 5.236, 10.254], [-4.534, 6.108, 8.652], [-3.022, 8.725, 8.652], [-3.022, 3.49, 8.652], [-1.511, 6.108, 8.652], [0.0, 8.725, 8.652], [4.534, 6.108, 8.652], [0.0, 3.49, 8.652], [1.511, 6.108, 8.652], [-1.511, 11.343, 8.652], [-6.045, 8.725, 8.652], [3.022, 3.49, 8.652], [-3.022, 6.98, 8.652], [-1.511, 9.598, 8.652], [-1.511, 4.363, 8.652], [0.0, 6.98, 8.652], [1.511, 9.598, 8.652], [0.0, 1.745, 8.652], [1.511, 4.363, 8.652], [3.023, 6.98, 8.652], [-6.045, 6.98, 8.652], [-4.534, 9.598, 8.652], [4.534, 4.363, 8.652], [-4.534, 7.853, 6.996], [-3.022, 10.47, 6.996], [-3.022, 5.235, 6.996], [-1.511, 7.853, 6.996], [0.0, 10.47, 6.996], [-1.511, 2.618, 6.996], [0.0, 5.235, 6.996], [1.511, 7.853, 6.996], [0.0, 0.0, 6.996], [1.511, 2.618, 6.996], [3.022, 5.235, 6.996], [-4.534, 6.108, 5.5], [-3.022, 8.725, 5.5], [-3.022, 3.49, 5.5], [-1.511, 6.108, 5.5], [0.0, 8.725, 5.5], [4.534, 6.108, 5.5], [0.0, 3.49, 5.5], [1.511, 6.108, 5.5], [-1.511, 11.343, 5.5], [-6.045, 8.725, 5.5], [3.022, 3.49, 5.5], [-3.022, 6.98, 5.5], [-1.511, 9.598, 5.5], [-1.511, 4.363, 5.5], [0.0, 6.98, 5.5], [1.511, 9.598, 5.5], [0.0, 1.745, 5.5], [1.511, 4.363, 5.5], [3.023, 6.98, 5.5], [-6.045, 6.98, 5.5], [-4.534, 9.598, 5.5], [4.534, 4.363, 5.5], [4.613, 6.461, 15.746], [7.604, 9.191, 15.753], [2.795, 8.516, 15.741], [5.694, 11.197, 15.86], [0.931, 10.395, 15.852], [3.729, 13.09, 15.879], [-1.025, 12.296, 15.821], [1.859, 14.981, 15.744], [5.21, 8.863, 15.616], [2.121, 6.251, 15.631], [3.334, 10.83, 15.827], [0.226, 8.201, 15.626], [1.355, 12.65, 15.824], [-1.637, 10.056, 15.622], [-0.537, 14.627, 15.619], [-3.515, 12.026, 15.629], [6.109, 7.818, 17.707], [3.086, 5.202, 17.717], [4.252, 9.774, 17.768], [1.201, 7.186, 17.734], [2.331, 11.741, 17.827], [-0.696, 9.129, 17.747], [0.409, 13.71, 17.762], [-2.589, 11.072, 17.726], [3.661, 7.487, 17.773], [6.693, 10.126, 17.806], [1.796, 9.445, 17.818], [4.788, 12.094, 17.848], [-0.127, 11.395, 17.833], [2.861, 14.046, 17.825], [-2.027, 13.364, 17.795], [0.999, 16.004, 17.775], [4.597, 6.509, 19.788], [7.62, 9.126, 19.788], [2.708, 8.472, 19.788], [5.731, 11.089, 19.788], [0.819, 10.435, 19.788], [3.842, 13.053, 19.788], [-1.07, 12.398, 19.788], [1.952, 15.016, 19.788], [5.164, 8.799, 19.788], [2.141, 6.181, 19.788], [3.275, 10.762, 19.788], [0.252, 8.145, 19.788], [1.386, 12.725, 19.788], [-1.637, 10.108, 19.788], [-0.503, 14.689, 19.788], [-3.526, 12.071, 19.788], [6.108, 7.817, 21.781], [3.086, 5.2, 21.781], [4.219, 9.781, 21.781], [1.197, 7.163, 21.781], [2.33, 11.744, 21.781], [-0.692, 9.126, 21.781], [0.441, 13.707, 21.781], [-2.581, 11.089, 21.781], [3.653, 7.49, 21.781], [6.675, 10.108, 21.781], [1.764, 9.453, 21.781], [4.786, 12.071, 21.781], [-0.126, 11.417, 21.781], [2.897, 14.034, 21.781], [-2.015, 13.38, 21.781], [1.008, 15.997, 21.781]]}, "structure_relaxed_by_DFT": {"cell_angstrom": [[6.045, 5.235, 0.0], [-7.556, 7.853, 0.0], [0.0, 0.0, 27.281]], "elements": ["Ti", "Ti", "Ti", "Ti", "Ti", "Ti", "Ti", "Ti", "Ti", "Ti", "Ti", "B", "B", "B", "B", "B", "B", "B", "B", "B", "B", "B", "B", "B", "B", "B", "B", "B", "B", "B", "B", "B", "B", "Ti", "Ti", "Ti", "Ti", "Ti", "Ti", "Ti", "Ti", "Ti", "Ti", "Ti", "B", "B", "B", "B", "B", "B", "B", "B", "B", "B", "B", "B", "B", "B", "B", "B", "B", "B", "B", "B", "B", "B", "Ti", "Ti", "Ti", "Ti", "Ti", "Ti", "Ti", "Ti", "Ti", "Ti", "Ti", "B", "B", "B", "B", "B", "B", "B", "B", "B", "B", "B", "B", "B", "B", "B", "B", "B", "B", "B", "B", "B", "B", "Al", "Al", "Al", "Al", "Al", "Al", "Al", "Al", "Co", "Co", "Co", "Co", "Co", "Co", "Co", "Co", "Al", "Al", "Al", "Al", "Al", "Al", "Al", "Al", "Co", "Co", "Co", "Co", "Co", "Co", "Co", "Co", "Al", "Al", "Al", "Al", "Al", "Al", "Al", "Al", "Co", "Co", "Co", "Co", "Co", "Co", "Co", "Co", "Al", "Al", "Al", "Al", "Al", "Al", "Al", "Al", "Co", "Co", "Co", "Co", "Co", "Co", "Co", "Co"], "positions_angstrom": [[-4.545, 7.868, 13.483], [-2.961, 10.522, 13.43], [-3.026, 5.219, 13.491], [-1.448, 7.878, 13.407], [-0.064, 10.445, 13.411], [-1.509, 2.642, 13.429], [0.047, 5.187, 13.401], [1.462, 7.803, 13.436], [-7.601, 7.894, 13.391], [1.514, 2.583, 13.427], [3.032, 5.232, 13.451], [-4.536, 6.11, 11.914], [-3.017, 8.723, 11.904], [-3.03, 3.489, 11.892], [-1.511, 6.099, 11.902], [0.003, 8.721, 11.866], [4.527, 6.116, 11.872], [0.003, 3.486, 11.869], [1.517, 6.096, 11.872], [-1.509, 11.352, 11.862], [-6.042, 8.728, 11.886], [3.031, 3.486, 11.883], [-3.021, 6.976, 11.917], [-1.511, 9.598, 11.863], [-1.514, 4.358, 11.89], [0.0, 6.968, 11.869], [1.507, 9.597, 11.905], [-0.002, 1.749, 11.866], [1.521, 4.352, 11.877], [3.017, 6.982, 11.884], [-6.045, 6.986, 11.898], [-4.524, 9.598, 11.89], [4.531, 4.372, 11.865], [-4.527, 7.85, 10.281], [-3.023, 10.472, 10.268], [-3.028, 5.236, 10.283], [-1.518, 7.849, 10.274], [0.007, 10.472, 10.272], [-1.517, 2.622, 10.268], [-0.003, 5.232, 10.268], [1.512, 7.85, 10.269], [0.004, 0.002, 10.264], [1.518, 2.613, 10.267], [3.023, 5.235, 10.261], [-4.534, 6.108, 8.652], [-3.022, 8.725, 8.652], [-3.022, 3.49, 8.652], [-1.511, 6.108, 8.652], [0.0, 8.725, 8.652], [4.534, 6.108, 8.652], [0.0, 3.49, 8.652], [1.511, 6.108, 8.652], [-1.511, 11.343, 8.652], [-6.045, 8.725, 8.652], [3.022, 3.49, 8.652], [-3.022, 6.98, 8.652], [-1.511, 9.598, 8.652], [-1.511, 4.363, 8.652], [0.0, 6.98, 8.652], [1.511, 9.598, 8.652], [0.0, 1.745, 8.652], [1.511, 4.363, 8.652], [3.023, 6.98, 8.652], [-6.045, 6.98, 8.652], [-4.534, 9.598, 8.652], [4.534, 4.363, 8.652], [-4.534, 7.853, 6.996], [-3.022, 10.47, 6.996], [-3.022, 5.235, 6.996], [-1.511, 7.853, 6.996], [0.0, 10.47, 6.996], [-1.511, 2.618, 6.996], [0.0, 5.235, 6.996], [1.511, 7.853, 6.996], [0.0, 0.0, 6.996], [1.511, 2.618, 6.996], [3.022, 5.235, 6.996], [-4.534, 6.108, 5.5], [-3.022, 8.725, 5.5], [-3.022, 3.49, 5.5], [-1.511, 6.108, 5.5], [0.0, 8.725, 5.5], [4.534, 6.108, 5.5], [0.0, 3.49, 5.5], [1.511, 6.108, 5.5], [-1.511, 11.343, 5.5], [-6.045, 8.725, 5.5], [3.022, 3.49, 5.5], [-3.022, 6.98, 5.5], [-1.511, 9.598, 5.5], [-1.511, 4.363, 5.5], [0.0, 6.98, 5.5], [1.511, 9.598, 5.5], [0.0, 1.745, 5.5], [1.511, 4.363, 5.5], [3.023, 6.98, 5.5], [-6.045, 6.98, 5.5], [-4.534, 9.598, 5.5], [4.534, 4.363, 5.5], [4.617, 6.449, 15.714], [7.588, 9.199, 15.723], [2.795, 8.51, 15.709], [5.699, 11.191, 15.852], [0.918, 10.397, 15.832], [3.74, 13.086, 15.862], [-1.038, 12.3, 15.815], [1.849, 14.982, 15.714], [5.194, 8.852, 15.605], [2.124, 6.25, 15.613], [3.325, 10.821, 15.771], [0.229, 8.196, 15.602], [1.353, 12.658, 15.766], [-1.651, 10.062, 15.596], [-0.54, 14.637, 15.603], [-3.535, 12.02, 15.606], [6.106, 7.82, 17.686], [3.084, 5.205, 17.698], [4.25, 9.783, 17.742], [1.204, 7.186, 17.719], [2.329, 11.744, 17.791], [-0.697, 9.132, 17.727], [0.406, 13.707, 17.736], [-2.595, 11.078, 17.71], [3.661, 7.492, 17.737], [6.691, 10.126, 17.776], [1.797, 9.448, 17.776], [4.786, 12.1, 17.817], [-0.13, 11.395, 17.802], [2.854, 14.048, 17.783], [-2.033, 13.367, 17.767], [0.993, 16.003, 17.739], [4.595, 6.512, 19.766], [7.618, 9.13, 19.766], [2.706, 8.475, 19.766], [5.729, 11.093, 19.766], [0.817, 10.439, 19.766], [3.84, 13.056, 19.766], [-1.072, 12.402, 19.766], [1.951, 15.019, 19.766], [5.162, 8.803, 19.766], [2.14, 6.185, 19.766], [3.273, 10.766, 19.766], [0.25, 8.148, 19.766], [1.384, 12.729, 19.766], [-1.638, 10.111, 19.766], [-0.505, 14.692, 19.766], [-3.528, 12.075, 19.766], [6.107, 7.821, 21.759], [3.084, 5.203, 21.759], [4.218, 9.784, 21.759], [1.195, 7.167, 21.759], [2.329, 11.747, 21.759], [-0.694, 9.13, 21.759], [0.44, 13.711, 21.759], [-2.583, 11.093, 21.759], [3.651, 7.494, 21.759], [6.673, 10.111, 21.759], [1.762, 9.457, 21.759], [4.784, 12.075, 21.759], [-0.127, 11.42, 21.759], [2.895, 14.038, 21.759], [-2.016, 13.383, 21.759], [1.006, 16.001, 21.759]]}, "run_times": ["search of a film's placings with PET-MAD (163 atoms): 59 s on 16 vCPUs (Intel Xeon).", "r²SCAN+rVV10 relaxation of a slab, 5 runs (64 to 163 atoms): 35 to 244 s each on 16 vCPUs (AMD EPYC, Intel Xeon)."]}